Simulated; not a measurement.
{"conductor": "NbP (TaAs type)", "space_group": "I4_1md (109)", "shape": "a free-standing (112) film whose faces are the two unlike sides of one cut, with the upper ending in Nb", "atoms_in_the_bare_cut's_repeat": "Nb6P6", "cover_on_the_upper_face": "O", "nominal_thickness_nm_at_r²SCAN's_lattice": 0.66, "series": ["The (112) films of NbP (TaAs type) whose faces are the two unlike sides of one cut, with the upper ending in Nb, with O on the upper face", "Covers on the 0.66 nm (112) film of NbP (TaAs type) whose faces are the two unlike sides of one cut, with the upper ending in Nb"], "about": "The ballistic conductance counts the channels that are open along the current, with the atoms at rest. It's the most that this perfect periodic structure could pass, with ideal contacts, and isn't a resistivity: a real line conducts far less once it's longer than a mean free path, and roughness can scatter its surface's states most.", "method": "Plane-wave PAW DFT in VASP, in r²SCAN, PBEsol, RPBE and PBEsol+SOC, at 450 eV, with the datasets O, P and Nb_pv, about 13 Å of vacuum and no dipole correction. The structure is r²SCAN's, and in PBEsol and RPBE it's scaled evenly to that method's own bulk volume, without being relaxed again. PBEsol+SOC adds spin–orbit coupling to PBEsol's converged potential, without further self-consistency. The self-consistent run, which gives the work function, has a Gaussian smearing of 0.06 eV, and k-points that span 60 Å or more. In its fixed potential we took the bands and their slopes at 260 k-points in r²SCAN. Our own script then continued each level linearly across its cell of that mesh, found the chemical potential at 300 K, and averaged the number of open channels over the electrons' energies. The bulk's values are calculated likewise, along the same direction, with our tests' finer mesh and shorter step, which may still leave them a few per cent too high. The nominal thickness is that of a layer that holds the conductor's atoms at the bulk's mean volume for an atom. The adsorption energy is over the bare film and half of a molecule of O2, at 0 K and with no zero-point energy, so a negative one binds. 1 fΩ m² is 10⁻¹⁵ Ω m², and one quantum is 77.5 µS.", "structure_found_by": "It's a flat cut through the crystal. It keeps r²SCAN's bulk lattice along its plane, in the shortest repeat. PBEsol relaxed all its atoms, both as cut and from a shaken start with no symmetry. The shaken one ended no lower, to within 5 meV, so r²SCAN then relaxed the other. Longer repeats and other packings weren't searched, so it needn't be the lowest form, and a real film might reconstruct or break up. One O atom in each repeat was then set on the upper face at 6 places in turn, and the whole film was shaken and relaxed in PBEsol. Those ended up to 1.18 eV apart, and r²SCAN relaxed the lowest, in any symmetry that it nearly had and that cost it no energy. Other coverages, other orders and starts beneath the face weren't tried. The cover has one atom in each repeat of the bare film, or 3.4 per nm². It's perfectly ordered, so it changes the bands but scatters nothing. Its atoms lie 4.7 Å apart, in rows that are 6.2 Å apart and run at 0° to [1-10] and 90° to [11-1]. r²SCAN's relaxation has 0.1 eV of smearing, and k-points that span 40 Å or more. With those it also tried a start with parallel moments and one with mixed signs. No moment of 0.1 μB stayed that lowers the cell by 3 meV, so the final runs start with no spin. The bare film, with which it's compared, is magnetic.", "tests": "Our sums gave free electrons' exact conductance within 1% in one, two and three dimensions, but they can miscount at a node or a small gap, usually upwards, unless the mesh there is very fine. Several metals' bulk conductances are within about 1% of those that a second code, our DFT code, gave by another method, and CoSi's and CuAl2's within 3%. A finer mesh moved most tested bulks' by at most about 1%. In seven films, of Cu, Ru, Mo, NiAl, MoP, CoSi and NbAs, a cutoff of 600 eV, 5 Å more vacuum, denser k-points or a finer mesh for the bands moved r²SCAN's conductance by at most 1.1%, its excess energy by 0.4% and its work function by 0.03 eV (0.7%). ", "lab_check": "The conductance hasn't been checked against measurements. The work functions missed our check, on 24 clean faces of ten elements, in films of 1.5 nm or more, against Derry, Kern and Worth's recommended values (as arXiv:1902.07811 quotes them). On average r²SCAN's were 0.28 eV (5.9%) off, PBEsol's 0.20 eV (4.2%) and RPBE's 0.41 eV (8.7%), mostly too low, where our mark was 5%. Their changes between faces were 38 to 43% off, against a mark of 35%, though about 89% had the right sign.", "doubts": ["Some of these results are doubtful; see the notes after them."], "results": {"r²SCAN": {"ballistic_conductance_along": {"[1-10]": {"in_quanta_of_2e2_over_h_per_nm_of_width": 1.91, "per_area_of_the_cross_section_per_fOhm_m2": 0.225, "the_bulk's_per_fOhm_m2": 0.0623, "over_the_bulk's": 3.62, "over_the_bare_film's": 1.58, "quanta_with_the_chemical_potential_shifted_by_eV": {"-0.2": 1.56, "-0.1": 1.7, "+0.1": 1.9, "+0.2": 2.44}, "conductivity_over_the_bulk's_if_all_states_had_one_lifetime": 1.22}, "[11-1]": {"in_quanta_of_2e2_over_h_per_nm_of_width": 1.92, "per_area_of_the_cross_section_per_fOhm_m2": 0.227, "the_bulk's_per_fOhm_m2": 0.035, "over_the_bulk's": 6.49, "over_the_bare_film's": 1.49, "quanta_with_the_chemical_potential_shifted_by_eV": {"-0.2": 2.01, "-0.1": 1.83, "+0.1": 2.02, "+0.2": 2.42}, "conductivity_over_the_bulk's_if_all_states_had_one_lifetime": 3.45}}, "the_bulk's_density_of_states": 0.0444, "mean_of_the_two_faces'_work_functions_eV": 4.62, "adsorption_energy_eV_per_atom": -4.15}, "PBEsol": {"lengths_scaled_by": 0.9912, "ballistic_conductance_along": {"[1-10]": {"in_quanta_of_2e2_over_h_per_nm_of_width": 2.01, "per_area_of_the_cross_section_per_fOhm_m2": 0.239, "the_bulk's_per_fOhm_m2": 0.0672, "over_the_bulk's": 3.55, "over_the_bare_film's": 0.431, "quanta_with_the_chemical_potential_shifted_by_eV": {"-0.2": 1.96, "-0.1": 1.93, "+0.1": 2.09, "+0.2": 2.7}, "conductivity_over_the_bulk's_if_all_states_had_one_lifetime": 1.28}, "[11-1]": {"in_quanta_of_2e2_over_h_per_nm_of_width": 2.16, "per_area_of_the_cross_section_per_fOhm_m2": 0.257, "the_bulk's_per_fOhm_m2": 0.0378, "over_the_bulk's": 6.8, "over_the_bare_film's": 0.633, "quanta_with_the_chemical_potential_shifted_by_eV": {"-0.2": 2.02, "-0.1": 1.99, "+0.1": 2.31, "+0.2": 2.51}, "conductivity_over_the_bulk's_if_all_states_had_one_lifetime": 3.9}}, "the_bulk's_density_of_states": 0.0478, "mean_of_the_two_faces'_work_functions_eV": 4.67, "adsorption_energy_eV_per_atom": -4.21}, "RPBE": {"lengths_scaled_by": 1.0047, "ballistic_conductance_along": {"[1-10]": {"in_quanta_of_2e2_over_h_per_nm_of_width": 1.98, "per_area_of_the_cross_section_per_fOhm_m2": 0.232, "the_bulk's_per_fOhm_m2": 0.0644, "over_the_bulk's": 3.6, "over_the_bare_film's": 0.567, "quanta_with_the_chemical_potential_shifted_by_eV": {"-0.2": 1.8, "-0.1": 1.82, "+0.1": 2.06, "+0.2": 2.6}, "conductivity_over_the_bulk's_if_all_states_had_one_lifetime": 1.26}, "[11-1]": {"in_quanta_of_2e2_over_h_per_nm_of_width": 2.03, "per_area_of_the_cross_section_per_fOhm_m2": 0.239, "the_bulk's_per_fOhm_m2": 0.0364, "over_the_bulk's": 6.55, "over_the_bare_film's": 0.602, "quanta_with_the_chemical_potential_shifted_by_eV": {"-0.2": 1.94, "-0.1": 1.95, "+0.1": 2.2, "+0.2": 2.39}, "conductivity_over_the_bulk's_if_all_states_had_one_lifetime": 3.57}}, "density_of_states_at_the_chemical_potential_per_eV_and_atom_of_the_conductor": 0.574, "the_bulk's_density_of_states": 0.0503, "mean_of_the_two_faces'_work_functions_eV": 4.47, "adsorption_energy_eV_per_atom": -3.82}, "PBEsol+SOC": {"lengths_scaled_by": 0.9912, "ballistic_conductance_along": {"[1-10]": {"in_quanta_of_2e2_over_h_per_nm_of_width": 1.97, "per_area_of_the_cross_section_per_fOhm_m2": 0.234, "the_bulk's_per_fOhm_m2": 0.0602, "over_the_bulk's": 3.89, "over_the_bare_film's": 0.43, "quanta_with_the_chemical_potential_shifted_by_eV": {"-0.2": 1.96, "-0.1": 1.92, "+0.1": 2.07, "+0.2": 2.68}, "conductivity_over_the_bulk's_if_all_states_had_one_lifetime": 1.47}, "[11-1]": {"in_quanta_of_2e2_over_h_per_nm_of_width": 2.13, "per_area_of_the_cross_section_per_fOhm_m2": 0.253, "the_bulk's_per_fOhm_m2": 0.0344, "over_the_bulk's": 7.36, "over_the_bare_film's": 0.679, "quanta_with_the_chemical_potential_shifted_by_eV": {"-0.2": 2.0, "-0.1": 1.99, "+0.1": 2.16, "+0.2": 2.45}, "conductivity_over_the_bulk's_if_all_states_had_one_lifetime": 4.59}}, "density_of_states_at_the_chemical_potential_per_eV_and_atom_of_the_conductor": 0.534, "the_bulk's_density_of_states": 0.0472}}, "agreement_on_the_conductance_per_area": {"[1-10]": {"range_across_methods_as_percent_of_their_mean": 6, "it_is": "above the bulk's in every method"}, "[11-1]": {"range_across_methods_as_percent_of_their_mean": 12, "it_is": "above the bulk's in every method"}}, "inside_the_film": {"about": "In r²SCAN. The shares of the conductance along [1-10] weigh each state by its projections on the atoms' spheres, which favour d orbitals.", "layers": 6, "spacings_of_the_top_layers_in_the_bulk_and_here_A": [[0.363, 0.325], [1.827, 1.879], [0.363, 0.346]], "the_cover": {"atoms_per_nm2": 3.4, "height_over_the_conductor's_highest_atom_A": 1.25, "bonds_within_1.25_times_its_shortest_A": {"Nb": [1.95, 2.01]}, "percent_of_the_conductance": 1.9}, "percent_of_the_conductance_by_layer_from_the_top": [["Nb2", 29.7], ["P2", 2.5], ["Nb2", 17.9], ["P2", 1.4], ["Nb2", 43.9], ["P2", 2.7]]}, "structure_in_r²SCAN": {"repeat_A": [[4.7377, 0.0, 0.0], [0.0, 6.2069, 0.0]], "currents'_directions": {"[1-10]": [1.0, 0.0, 0.0], "[11-1]": [0.0, -1.0, 0.0]}, "atoms_A": [["P", 1.301, 4.043, 7.418], ["P", 2.618, 0.936, 7.431], ["Nb", 3.725, 4.949, 7.942], ["Nb", 0.187, 1.836, 7.917], ["P", 3.76, 3.169, 9.663], ["P", 0.183, 0.08, 9.672], ["Nb", 1.387, 4.077, 9.996], ["Nb", 2.573, 0.93, 10.032], ["P", 1.377, 2.315, 11.748], ["P", 2.441, 5.328, 12.037], ["Nb", 3.713, 3.023, 12.207], ["Nb", 0.017, 0.237, 12.228], ["O", -0.82, 1.481, 13.475]]}, "notes_on_the_results": {"doubts": ["Of the bare film. It has moments in r²SCAN, unlike the bulk in these runs. r²SCAN tends to overestimate a metal's moments, so they may be too large or spurious.", "Of the bare film. The methods differ by over half on the largest moment, which is part of their spread."]}, "run_times": ["r²SCAN relaxation of a bulk crystal, in VASP, 2 runs (4 atoms): 45 to 303 s each on 16 vCPUs (AMD EPYC, Intel Xeon).", "r²SCAN bands of a bulk crystal, in VASP (4 atoms): 7,764 s on 32 vCPUs (AMD EPYC).", "PBEsol relaxation of a bulk crystal, in VASP, 2 runs (4 atoms): 20 to 93 s each on 16 vCPUs (AMD EPYC).", "PBEsol bands of a bulk crystal, in VASP (4 atoms): 2,304 s on 32 vCPUs (AMD EPYC).", "RPBE relaxation of a bulk crystal, in VASP, 2 runs (4 atoms): 23 to 115 s each on 16 vCPUs (AMD EPYC).", "RPBE bands of a bulk crystal, in VASP (4 atoms): 3,705 s on 32 vCPUs (AMD EPYC).", "PBEsol bands with spin–orbit coupling of a bulk crystal, in VASP (4 atoms): 16,345 s on 32 vCPUs (Intel Xeon).", "PBEsol relaxation of a film, in VASP, 9 runs (12 to 13 atoms): 169 to 2,611 s each on 16 vCPUs (AMD EPYC, Intel Xeon).", "r²SCAN relaxation of a film, in VASP, 3 runs (12 to 13 atoms): 904 to 2,641 s each on 16 vCPUs (Intel Xeon).", "r²SCAN single point of a film, in VASP, 6 runs (12 to 13 atoms): 799 to 2,002 s each on 16 vCPUs (AMD EPYC, Intel Xeon).", "r²SCAN bands of a film, in VASP, 2 runs (12 to 13 atoms): 3,979 to 5,645 s each on 16 vCPUs (AMD EPYC, Intel Xeon).", "r²SCAN single point of a bulk crystal, in VASP (4 atoms): 1,030 s on 16 vCPUs (AMD EPYC).", "PBEsol bands of a film, in VASP, 2 runs (12 to 13 atoms): 1,636 to 2,097 s each on 16 vCPUs (AMD EPYC, Intel Xeon).", "PBEsol single point of a film, in VASP, 2 runs (12 atoms): 429 to 548 s each on 16 vCPUs (AMD EPYC, Intel Xeon).", "PBEsol single point of a bulk crystal, in VASP (4 atoms): 200 s on 16 vCPUs (Intel Xeon).", "RPBE bands of a film, in VASP, 2 runs (12 to 13 atoms): 2,021 to 2,668 s each on 16 vCPUs (AMD EPYC).", "RPBE single point of a film, in VASP, 2 runs (12 atoms): 465 to 506 s each on 16 vCPUs (AMD EPYC).", "RPBE single point of a bulk crystal, in VASP (4 atoms): 369 s on 16 vCPUs (AMD EPYC).", "PBEsol bands with spin–orbit coupling of a film, in VASP, 2 runs (12 to 13 atoms): 3,889 to 6,694 s each on 16 vCPUs (AMD EPYC).", "PBEsol relaxation of a film, in VASP, which ended unfinished (13 atoms): 3,390 s on 16 vCPUs (AMD EPYC).", "r²SCAN relaxation of a molecule, in VASP, 2 runs (2 atoms): 24 to 63 s each on 16 vCPUs (AMD EPYC).", "r²SCAN single point of a molecule, in VASP (2 atoms): 34 s on 16 vCPUs (AMD EPYC).", "PBEsol relaxation of a molecule, in VASP, 2 runs (2 atoms): 14 to 30 s each on 16 vCPUs (AMD EPYC).", "PBEsol single point of a molecule, in VASP (2 atoms): 14 s on 16 vCPUs (AMD EPYC).", "RPBE relaxation of a molecule, in VASP, 2 runs (2 atoms): 17 to 28 s each on 16 vCPUs (AMD EPYC).", "RPBE single point of a molecule, in VASP (2 atoms): 13 s on 16 vCPUs (AMD EPYC)."]}